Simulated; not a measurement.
{"formula": "AlSb", "space_group": "F-43m", "property": "the optical frequencies, with the atoms that move in each", "method": {"name": "lattice dynamics at Γ, starting from the crystal as relaxed in r²SCAN", "program": "our DFT code", "run_in": "r²SCAN", "as_run": ["Our DFT code calculated the vibrations at Γ by perturbation theory in r²SCAN, for the relaxed crystal."], "in_general": "The harmonic frequencies at the zone centre of the primitive cell are calculated in the ground state's own method and magnetic order, for a metal or an insulator. They leave out the longitudinal shift, anharmonicity and the rest of the zone, so they can't show that a crystal is stable. Against 15 or more crystals' measurements, r²SCAN's and HSE06's highest frequency was typically 2 or 3% off, more if soft. Our DFT code gives the force constants, or VASP the forces on displaced atoms, from which our own scripts take them. The scripts impose the crystal's symmetry and the acoustic sum rule, and find the modes."}, "notes": ["Our DFT code calculated the vibrations at Γ by perturbation theory in r²SCAN, for the relaxed crystal."], "values": {"lowest_optical_vibration_at_Γ_in_cm⁻¹": 314, "highest_vibration_at_Γ_without_the_longitudinal_shift_in_cm⁻¹": 314}, "structure": {"cell": {"a": 6.178}, "sites": [["Al", "4a", 0, 0, 0], ["Sb", "4c", 0.25, 0.25, 0.25]], "relaxed_in": "r²SCAN", "starting_structure": "a measured one from the Crystallography Open Database"}, "notes_on_the_results": {"notes": ["Optical vibrations at Γ in cm⁻¹: 314 (×3). Its kinetic energy is 82% Al and 18% Sb. In a polar crystal these are the transverse frequencies.", "Each element's frequency in cm⁻¹, if one of its atoms moved in every primitive cell, all in step, with the other atoms held, as a root mean square over sites and directions: Al 284 and Sb 134. The root mean square of all the frequencies at Γ, with the three acoustic ones as zero, is 222 cm⁻¹."]}, "run_times": {"this_calculation": ["Our DFT code, r²SCAN DFPT Γ-point phonons with their ground state (2 atoms, 6×6×6 k-mesh): 6 s on 4 vCPUs (Intel Xeon)."]}}